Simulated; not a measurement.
{"formula": "CaPt3O6", "space_group": "Cmmm", "property": "point defect", "of": {"defect": "C on O's site", "site": ["O", "8p", 0.2059, 0.3699, 0]}, "method": {"name": "HSE06 supercell at one k-point, with the atoms held where r²SCAN left them after a search in PBEsol, and corrected for its size", "program": "VASP 6.6.1, with our DFT code for the band gap and the permittivities, and pydefect 0.10.1 for the correction"}, "notes": ["Only the nearest neighbours are listed, so longer bonds may be left out."], "caution": "Some of these results are doubtful; see the notes after them.", "structure": {"cell": {"a": 7.228, "b": 10.181, "c": 3.228}, "sites": [["Ca", "2a", 0, 0, 0], ["Pt", "2b", 0.5, 0, 0], ["Pt", "4f", 0.25, 0.25, 0.5], ["O", "4j", 0, 0.1625, 0.5], ["O", "8p", 0.2059, 0.3699, 0]], "relaxed_in": "r²SCAN", "starting_structure": "a calculated one, made by putting other elements into a structure from the Materials Project or the Crystallography Open Database and relaxing it with the learned potential PET-OMat"}, "values": {"host_band_gap_eV": 1.11, "stable_charges": [0], "further_charges_may_be_stable": true, "transition_levels": []}, "ground_state": {"method": "r²SCAN", "program": "our DFT code", "energy_above_hull_meV_per_atom": 0, "magnetic_order": "none"}, "notes_on_the_results": {"notes": ["Charges from 0 to −2 were calculated, in a supercell of 80 atoms whose images lie 9.7 Å apart. There, at one mean-value k-point, away from Γ, VASP relaxed nine defect structures with PBEsol, and then, with r²SCAN, the best at each charge that the defect held. A relaxation stops, often at its first step in the second functional, once it is predicted to gain under 4 meV more in the first or 8 meV in the second, and that gain is counted. One that runs out of steps may have up to 50 meV left. The size correction (after Kumagai and Oba) uses a static permittivity of 11.8 to 18.0 by axis, from our DFT code's perturbation theory with r²SCAN. That functional gives this crystal a direct gap of only 0.31 eV, so the permittivity is a rough one, from a coarse k-mesh that avoids the points of high symmetry. Of two sites it is on the one that is lowest at a charge of −2, by 2.23 eV in PBEsol. Its other charges were started only there, and on another site its levels may differ.", "VASP then ran HSE06 on one of the defect's structures and on the perfect cell, with the atoms held. Those are the states that were stable in r²SCAN or might become so, and the hybrid hasn't tested any other charge. The valence-band top is the perfect cell's highest level, moved by r²SCAN's step from its k-point to the true top, and the gap of 1.1 eV is HSE06's by our DFT code. These values leave out spin–orbit coupling, which narrows the ground state's gap by 0.04 eV.", "The defect is neutral at every Fermi level, with no level found in the gap. No positive state was found to be stable in the gap. No negative state was found to be stable in the gap.", "Counting from the valence-band top, the study from r²SCAN's energies, in the same gap, has no level in the gap.", "At a charge of 0, it has 3 Pt at 1.85 to 1.94 Å, where O had 3 Pt at 1.99 to 2.05 Å, and lies 0.3 Å off the site.", "No run was made at a positive charge, since the search stops where PBEsol shows no level of the defect's own for more holes, so such a state isn't ruled out.", "The remaining notes are on the crystal's structure and ground state.", "In r²SCAN, a gap as narrow as this crystal's is often half the real one, or less."], "on_the_method": {"known_error": "Only two deep acceptors' levels were checked, which were 0.06 and 0.13 eV deeper than measured."}}, "run_times": {"this_property": ["Our DFT code, r²SCAN single point (10 atoms, 105 k-points): 3 s on 4 vCPUs (Intel Xeon 6975P-C).", "Our DFT code, HSE06 single point with band energies (10 atoms, 150 k-points, bands at 4 k-points): 66 s on 16 vCPUs (AMD EPYC).", "Our DFT code, r²SCAN single point with band energies (10 atoms, 150 k-points, bands at 4 k-points): 8 s on 4 vCPUs (AMD EPYC).", "Our DFT code, r²SCAN DFPT permittivity and Born charges with their ground state (10 atoms, 105 k-points): 1.8 min on 16 vCPUs (AMD EPYC).", "Our DFT code, r²SCAN DFPT Γ-point phonons with their ground state (10 atoms, 105 k-points): 8.4 min on 16 vCPUs (AMD EPYC).", "pydefect, finite-size charge corrections, 6 runs: 2 to 3 s each on 4 vCPUs, summing to 15 s.", "Its runs, timed or not, include those on the perfect crystal, and the semilocal search for the defect's structures."]}}